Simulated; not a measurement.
{"formula": "AgGa5Te8", "space_group": "P-42m", "property": "band gap", "method": {"name": "HSE06, without phonons or spin–orbit coupling, but for the values that name the coupling", "program": "dft", "known_error": "In our tests on 80 compounds of Cu or Ag, HSE06 missed the measured gap by 0.35 eV on average, and was usually too narrow."}, "notes": ["The change that spin–orbit coupling makes to the gap is from HSE06 made self-consistent with it."], "caution": "The crystal's structure or ground state is in some doubt; see the notes after the results.", "values": {"band_gap_eV": 1.02, "gap_type": "indirect", "valence_top_at": "A", "conduction_bottom_at": "M", "least_direct_gap_eV": 1.08, "least_direct_gap_at": "M", "band_gap_with_spin_orbit_eV": 0.83, "least_direct_gap_with_spin_orbit_eV": 0.89}, "structure": {"cell": {"a": 5.921, "c": 12.251}, "sites": [["Ag", "1a", 0, 0, 0], ["Ga", "1b", 0.5, 0.5, 0.5], ["Ga", "4m", 0, 0.5, 0.2512], ["Te", "4n", 0.2301, 0.2301, 0.3877], ["Te", "4n", 0.2716, 0.2716, 0.8742]], "relaxed_in": "r²SCAN+rVV10", "starting_structure": "a calculated one, made by putting other elements into a structure from the Materials Project or the Crystallography Open Database and relaxing it with the learned potential PET-OMat"}, "ground_state": {"method": "r²SCAN+rVV10", "program": "dft", "energy_above_hull_meV_per_atom": 6, "band_gap_eV": 0.59, "band_gap_with_spin_orbit_eV": 0.48, "magnetic_order": "none"}, "notes_on_the_results": {"notes": ["At their nearest, the two edges' k-points lie 0.26 Å⁻¹ apart.", "The remaining notes are on the crystal's structure and ground state.", "Another structure of this formula, one built by analogy with a form of AgIn₅Te₈, in space group C2, lies 6 meV per atom below the crystal."]}, "run_times": {"this_property": ["HSE06 single point with band energies, 2 runs (14 atoms): 19 s (8 k-points, bands at 2 k-points) and 57 s (75 k-points, bands at 5 k-points) on 16 vCPUs (AMD EPYC).", "HSE06 single point (14 atoms, 75 k-points): 42 s on 16 vCPUs (AMD EPYC).", "HSE06+SOC single point with band energies (14 atoms, 8 k-points, bands at 2 k-points): 88 s on 32 vCPUs (AMD EPYC).", "Together these used 78 vCPU-minutes."]}}